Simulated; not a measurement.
{"series": "A molecule parts over two of the surface's atoms (the etchant: HX; the proton's relay: none; the surface: bare β-Ga₂O₃(010); the earlier steps: 1 × HX on one Ga; the atoms to which its halves are drawn: Ga and O)", "what_changes": "the halogen X", "about": "These values are gathered from the members' own records, and the series may have further members that aren't given here. A pair of members is compared in the methods that have both. The methods disagree on it if two put it in opposite orders, each by more than any stated margin, and it's otherwise too close to tell if one is within that margin. Signs are counted likewise. A percentage is null where the mean size is within the margin. Agreement between methods doesn't show that they're right.", "quantities": [{"quantity": "the reaction energy, in eV", "methods_and_checks": ["Plane-wave PAW DFT on slabs in VASP 6.6.1, with no zero-point terms. A learned potential proposed the structures, r²SCAN+rVV10 converged them, and any other method is a single point on those. This sort of step hasn't been checked against measurements. Where 17 saddles from the same search were set against experiments, mostly for small molecules on silicon and metals, r²SCAN+rVV10's energy from the gas was off by 0.38 eV on average (70% of their mean size), and too low in 16. These checks, and any counts of repeated searches, are from calculations in our DFT code, another code. The quickest 26 of 28 steps that were searched afresh in both codes had the same sort of outcome, though in one a search found only a part of the path. Their r²SCAN+rVV10 barriers and other energies differed by a mean 0.018 eV (under 2%), and by at most 0.05 eV but for two reaction energies (0.13 and 0.28 eV), whose searches probably found different products. The other 2 weren't compared. RPBE has no dispersion term, so can put a state that dispersion binds, as it does a large adsorbed molecule, far too high. The methods' agreement is therefore also counted without it."], "members": [{"member": "F", "note": "Its own record lists a doubt. Its path also pulls a cation from its site. Its path starts after some of the surface's atoms have changed their bonds, whose barrier wasn't calculated. On its path the gas has already split at other atoms by the path's start, at -1.66 eV in r²SCAN+rVV10, and the way on to the named cation is uphill. Its path ends as *GaF–F + H (on 1 O), where F123 is shared with Ga108. It's to the lowest product found, which is at another bond or site than the path. The path's own is -1.18 eV in r²SCAN+rVV10. The lowest product also has Ga87–F121 and Ga101–F121 formed, which its energy includes.", "r²SCAN+rVV10": -1.92, "HSE06-D3(BJ)": -1.68, "rev-vdW-DF2": -1.57, "RPBE": -0.95}, {"member": "Cl", "note": "Its own record lists a doubt. In the surface after the step H124 lies 1.9 Å under Ga105, where it may not get directly from the gas. It ends as *GaCl–Cl + H (on 1 O).", "r²SCAN+rVV10": -1.84, "HSE06-D3(BJ)": -1.9, "rev-vdW-DF2": -1.66, "RPBE": -1.44}, {"member": "Br", "note": "Its own record lists a doubt. It's to the lowest product found, which is at another bond or site than the path. The lowest product also has Ga105–O117 and Ga107–Br121 formed, and O95–Ga105 parted, which its energy includes. In the lowest product H124 lies 1.9 Å under Ga105, where it may not get directly from the gas.", "r²SCAN+rVV10": -2.01, "HSE06-D3(BJ)": -2.13, "rev-vdW-DF2": -1.85, "RPBE": -1.61}], "agreement": {"margin": 0.03, "all methods but RPBE": {"on_each_member's_sign": {"agree": 3, "disagree": 0}, "on_each_pair's_order": {"agree": 2, "disagree": 1}}, "all methods": {"on_each_member's_sign": {"agree": 3, "disagree": 0}, "on_each_pair's_order": {"agree": 2, "disagree": 1}}, "HSE06-D3(BJ) against r²SCAN+rVV10": {"on_each_member's_sign": {"agree": 3, "disagree": 0}, "on_each_pair's_order": {"agree": 2, "disagree": 1}, "mean_difference": 0.02, "mean_absolute_difference_as_percent_of_the_mean_size": 7.3, "mean_absolute_difference_in_changes_between_members_as_percent_of_their_mean_size": 211.8}, "rev-vdW-DF2 against r²SCAN+rVV10": {"on_each_member's_sign": {"agree": 3, "disagree": 0}, "on_each_pair's_order": {"agree": 2, "disagree": 1}, "mean_difference": 0.23, "mean_absolute_difference_as_percent_of_the_mean_size": 12.0, "mean_absolute_difference_in_changes_between_members_as_percent_of_their_mean_size": 111.8}, "RPBE against r²SCAN+rVV10": {"on_each_member's_sign": {"agree": 3, "disagree": 0}, "on_each_pair's_order": {"agree": 2, "disagree": 1}, "mean_difference": 0.59, "mean_absolute_difference_as_percent_of_the_mean_size": 30.7, "mean_absolute_difference_in_changes_between_members_as_percent_of_their_mean_size": 335.3}}}]}